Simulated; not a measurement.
{"formula": "Ba4Zr3TiO12", "space_group": "I4mm", "property": "spin–orbit splittings at the band edges", "method": {"name": "r²SCAN with spin–orbit coupling", "program": "dft", "known_error": "In our tests on 11 semiconductors with no atom heavier than tellurium, r²SCAN's split-off energies were typically 5% under the measured ones (in Carrier and Wei, arXiv:cond-mat/0403409), while its gaps are usually too narrow, and its spin splittings have had only one test against measurement (Sakano et al., arXiv:1205.3005)."}, "notes": ["The bands, and so the gap, were made self-consistent with spin–orbit coupling, with no atom moved.", "Coordinates of k are in the reciprocal axes of the conventional cell.", "The remaining notes are on the crystal's structure and ground state.", "In a wide-gap oxide of Ti, V, Nb, Ta, Mo or W, the gap in r²SCAN is typically 0 to 15% below the measured edge of absorption, by our tests."], "values": {"r²SCAN_gap_without_the_coupling_eV": 3.1, "r²SCAN_gap_with_the_coupling_eV": 3.09, "valence_top_at": "zone-boundary point k = (0, 0, 1)", "conduction_bottom_at": "Γ", "valence_spin_splitting_meV": 0, "valence_spin_splitting_coefficient_α_eV_Å": "under 0.05", "conduction_split_off_energy_eV": 0.052, "conduction_spin_splitting_meV": 0, "conduction_spin_splitting_coefficient_α_eV_Å": "under 0.05"}, "structure": {"cell": {"a": 8.302, "c": 8.323}, "sites": [["Ba", "8c", 0.2495, 0.2495, 0], ["Zr", "2a", 0, 0, 0.2465], ["Zr", "4b", 0, 0.5, 0.2521], ["Ti", "2a", 0, 0, 0.7446], ["O", "2a", 0, 0, -0.0012], ["O", "2a", 0, 0, 0.5141], ["O", "4b", 0, 0.5, 0.0032], ["O", "8d", 0.2421, 0, 0.7533], ["O", "8d", 0.25, 0, 0.2558]], "relaxed_in": "r²SCAN", "starting_structure": "an ordered model of a disordered alloy, made by putting other elements into a structure from the Materials Project or the Crystallography Open Database and relaxing it with the learned potential PET-OMat"}, "ground_state": {"method": "r²SCAN", "program": "dft", "energy_above_hull_meV_per_atom": 10, "magnetic_order": "none"}, "notes_on_the_results": {"notes": ["Without the coupling, the valence edge at the zone-boundary point k = (0, 0, 1) has three levels within 29 meV. With it, the second pair of levels there lies 25 meV lower than the first, and the third 40 meV lower. The closest fit to one threefold level has a split-off energy of 18 meV. That doesn't count as a value, since unrelated levels can fit so small an energy by chance.", "Without the coupling, the conduction edge at Γ has three levels within 46 meV. With it, the second pair of levels there lies 37 meV higher than the first, and the third 81 meV higher. That fits one threefold level which the crystal field has split, with a split-off energy of 52 meV, though the levels' orbitals weren't examined.", "Spins at the valence edge: the band's two branches lie within 1 meV of each other. Near the zone-boundary point k = (0, 0, 1) they have no splitting that is linear in k, or one with a coefficient under 0.05 eV Å.", "Spins at the conduction edge: the band's two branches lie within 1 meV of each other. Near Γ they have no splitting that is linear in k, or one with a coefficient under 0.05 eV Å."]}, "run_times": {"this_property": ["r²SCAN+SOC single point with band energies (20 atoms, 32 k-points, with a search for the band edges over many further k-points): 61 s on 16 vCPUs (AMD EPYC)."]}}